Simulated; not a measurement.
{"material": "Sr₀.₅Pb₀.₅Sn₀.₇₅Ti₀.₂₅O₃/La₀.₅Bi₀.₅In₀.₅Lu₀.₅O₃ on Sr₀.₅Pb₀.₅Sn₀.₇₅Ti₀.₂₅O₃(001)", "family": "junctions of perovskite oxides", "design": {"substrate": "Sr0.5Pb0.5Sn0.75Ti0.25O3", "face": "001", "first": "Sr0.5Pb0.5Sn0.75Ti0.25O3", "second": "La0.5Bi0.5In0.5Lu0.5O3"}, "junction": "Sr₀.₅Pb₀.₅Sn₀.₇₅Ti₀.₂₅O₃/La₀.₅Bi₀.₅In₀.₅Lu₀.₅O₃ on Sr₀.₅Pb₀.₅Sn₀.₇₅Ti₀.₂₅O₃(001)", "structure": "perovskite", "substrate": "Sr₀.₅Pb₀.₅Sn₀.₇₅Ti₀.₂₅O₃", "face": "(001)", "method": {"program": "dft", "version": "0.2.0 for most permittivities and relaxations of superlattices", "settings": "PAW at 520 eV. Each layer is relaxed in r²SCAN as a strained bulk crystal. Its band edges are those of a dielectric-dependent hybrid, which is PBE0 with its share of exact exchange set once to the inverse of the layer's electronic permittivity in r²SCAN. r²SCAN adds the shifts from a finer k-mesh and from spin–orbit coupling. The potentials at the atoms of an r²SCAN superlattice line up the two layers, whose middles are held while the interfaces relax, and the barriers are the mean of its two interfaces'."}, "check_against_measurements": {"summary": "The barrier for holes was compared with five measured junctions (Schafranek et al., 2011; Treske et al., 2015; Baniecki et al., 2017; Kim et al., 2019; Hoffmann et al., 2026), which are too few for a verdict. Two of the five are photoemission values that their authors think 0.3 and 0.4 eV too small, and two more junctions were left out since laboratories disagree. Its mean error was 0.58 eV in a value, more than the measured values' mean size of 0.34 eV, and 0.43 eV in a change between two junctions, which beats predicting no change (0.73 eV) only through one of the five. Two barriers calculated as 1.1 eV were measured as 0.16 and 0.30 eV, and one calculated as −0.54 eV as 0.15 eV. HSE06, which hadn't been chosen beforehand, did better on the same five, with 0.37 eV in a value and 0.16 eV in a change. The barrier for electrons did worse than predicting no change, with a mean error of 1.2 eV on six junctions, whose values were derived from valence offsets and gaps, or from tunnelling fits that their authors call underestimates (Kim et al., 2017 and 2019; Cho et al., 2021). Alloys and the gaps are unchecked.", "properties": {"barrier for holes": {"bar": "missed, with too few cases, an error in a change of 0.43 eV, against a bar of 0.35 and 0.73 for predicting no change, and an error in a value of 0.58 eV, against a bar of 0.17", "least_change_taken_as_resolved": "0.75 eV"}}, "failed": {"barrier for electrons": "an error in a change of 0.83 eV, against a bar of 0.13 and 0.27 for predicting no change"}}, "warnings": "An alloy is one small ordered cell, the interfaces are undoped, and the atoms don't vibrate. Whether a layer could be grown, or would relax its strain, separate or take another structure, is untested. Each bulk layer keeps a centre of inversion, so a ferroelectric is calculated unpolarised. The superlattice's free planes can polarise. In five junctions with a titanate, barring their moves in the plane changed the r²SCAN line-up by up to 0.05 eV. Relaxed in the DFT code's r²SCAN, eleven alloys' lattice constants lay from 0.1% below to 0.8% above the interpolated ones, so an alloy's strains can be out by that much. Two B cations in equal amounts are in rock-salt order, whose gap may be far from a random alloy's. The layers share an AO plane at one interface and a BO₂ plane at the other, and the barriers are the mean of the two. Those planes leave no charge even where the cations' valences differ, so any electron gas is left out.", "definitions": "The barrier for electrons is the second layer's conduction edge less the first's, and that for holes is the first's valence edge less the second's. Of the four methods, the last is the result, and the only one that the check against measurements speaks of. The substrate only sets the lattice in the plane. Strain is positive under tension, against a lattice that in an alloy is interpolated linearly between calculated ones.", "barriers_from_the_first_layer_into_the_second_eV": {"r²SCAN": {"electrons": 1.165, "holes": -0.306}, "HSE06": {"electrons": 0.971, "holes": -0.248}, "dielectric-dependent hybrid": {"electrons": 1.004, "holes": -0.234}, "that hybrid with spin–orbit coupling": {"electrons": 0.412, "holes": -0.251}}, "calculated_alignment": "staggered (type II)", "layers": [{"material": "Sr₀.₅Pb₀.₅Sn₀.₇₅Ti₀.₂₅O₃", "is_an_ordered_model_of_an_alloy": true, "strains_along_the_cell_vectors_in_the_plane_percent": [0.0, 0.0], "principal_strains_in_the_plane_percent": [0.0, 0.0], "strain_along_the_growth_percent": 0.01, "mean_bonds_A": {"Sn–O": 2.058, "Ti–O": 1.979}, "mean_B_O_B_angles_degrees": {"in the plane": 162.2, "across the plane": 162.3}, "electronic_permittivity_r2scan": 5.04, "share_of_exact_exchange": 0.198, "orbitals_of_the_edges_r2scan": {"valence": {"O 2s": 0.005, "O 2p": 0.709, "Sn 5p": 0.009, "Pb 6s": 0.274}, "conduction": {"O 2s": 0.05, "O 2p": 0.061, "Sn 5s": 0.009, "Sn 5p": 0.05, "Ti 3d": 0.69, "Sr 5s": 0.013, "Pb 6p": 0.125}}, "gap_eV": {"r²SCAN": 2.888, "HSE06": 3.778, "dielectric-dependent hybrid": 4.072, "that hybrid with spin–orbit coupling": 3.965}, "structure_before_relaxing_A": {"symbols": ["O", "O", "O", "O", "O", "O", "O", "O", "O", "O", "O", "O", "Sn", "Sn", "Sn", "Ti", "Sr", "Pb", "Sr", "Pb"], "cell": [[5.692, 0.0, 0.0], [0.0, 5.692, 0.0], [0.0, 0.0, 8.049]], "positions": [[1.2807, 1.5653, -0.201243], [4.1267, 1.2807, 0.201243], [1.5653, 4.4113, -0.201243], [4.4113, 4.1267, 0.201243], [0.284575, 0.0, 2.01225], [2.561425, 2.846, 2.01225], [1.2807, 1.5653, 4.225743], [4.1267, 1.2807, 3.823257], [1.5653, 4.4113, 4.225743], [4.4113, 4.1267, 3.823257], [-0.284575, 0.0, 6.03675], [3.130575, 2.846, 6.03675], [0.0, 0.0, 0.0], [2.846, 2.846, 0.0], [0.0, 0.0, 4.0245], [2.846, 2.846, 4.0245], [2.846, 0.0, 2.01225], [0.0, 2.846, 2.01225], [2.846, 0.0, 6.03675], [0.0, 2.846, 6.03675]]}, "structure_after_relaxing_A": {"symbols": ["O", "O", "O", "O", "O", "O", "O", "O", "O", "O", "O", "O", "Sn", "Sn", "Sn", "Ti", "Sr", "Pb", "Sr", "Pb"], "cell": [[5.692, 0.0, 0.0], [0.0, 5.692, 0.0], [0.01639, -0.03165, 8.049689]], "positions": [[1.241315, 1.590241, 7.757503], [4.030856, 1.187389, 0.199928], [1.677535, 4.472961, 7.849762], [4.467075, 4.070109, 0.292186], [0.338354, 0.058288, 2.017571], [2.564671, 2.833311, 2.067726], [1.428339, 1.474329, 4.268981], [4.171215, 1.368018, 3.834162], [1.537175, 4.292333, 4.215528], [4.280051, 4.186021, 3.780709], [5.370036, -0.089938, 6.032119], [3.143719, 2.827039, 5.981963], [0.0, 0.0, 0.0], [2.846, 2.846, 0.0], [0.008195, -0.015825, 4.024845], [2.854195, 2.830175, 4.024845], [2.867104, -0.092466, 2.059047], [-0.023671, 2.784118, 2.07216], [2.841286, 0.060816, 5.990643], [0.040061, 2.876232, 5.977529]]}}, {"material": "La₀.₅Bi₀.₅In₀.₅Lu₀.₅O₃", "is_an_ordered_model_of_an_alloy": true, "strains_along_the_cell_vectors_in_the_plane_percent": [-2.82, -2.82], "principal_strains_in_the_plane_percent": [-2.82, -2.82], "strain_along_the_growth_percent": 3.36, "mean_bonds_A": {"In–O": 2.168, "Lu–O": 2.191}, "mean_B_O_B_angles_degrees": {"in the plane": 139.8, "across the plane": 143.9}, "electronic_permittivity_r2scan": 4.99, "share_of_exact_exchange": 0.2, "orbitals_of_the_edges_r2scan": {"valence": {"O 2p": 0.752, "In 4d": 0.005, "Lu 4f": 0.052, "La 5d": 0.02, "Bi 6s": 0.136, "Bi 6p": 0.018}, "conduction": {"O 2s": 0.116, "O 2p": 0.177, "In 5p": 0.033, "Lu 6s": 0.008, "Lu 5d": 0.049, "La 5s": 0.005, "La 6s": 0.05, "La 5d": 0.029, "La 4f": 0.031, "Bi 6p": 0.489}}, "gap_eV": {"r²SCAN": 3.747, "HSE06": 4.501, "dielectric-dependent hybrid": 4.841, "that hybrid with spin–orbit coupling": 4.126}, "structure_before_relaxing_A": {"symbols": ["O", "O", "O", "O", "O", "O", "O", "O", "O", "O", "O", "O", "In", "Lu", "Lu", "In", "La", "Bi", "La", "Bi"], "cell": [[5.692, 0.0, 0.0], [0.0, 5.692, 0.0], [0.0, 0.0, 8.427258]], "positions": [[1.2807, 1.5653, -0.210657], [4.1267, 1.2807, 0.210657], [1.5653, 4.4113, -0.210657], [4.4113, 4.1267, 0.210657], [0.284633, 0.0, 2.106814], [2.561367, 2.846, 2.106814], [1.2807, 1.5653, 4.424286], [4.1267, 1.2807, 4.002972], [1.5653, 4.4113, 4.424286], [4.4113, 4.1267, 4.002972], [-0.284633, 0.0, 6.320443], [3.130633, 2.846, 6.320443], [0.0, 0.0, 0.0], [2.846, 2.846, 0.0], [0.0, 0.0, 4.213629], [2.846, 2.846, 4.213629], [2.846, 0.0, 2.106814], [0.0, 2.846, 2.106814], [2.846, 0.0, 6.320443], [0.0, 2.846, 6.320443]]}, "structure_after_relaxing_A": {"symbols": ["O", "O", "O", "O", "O", "O", "O", "O", "O", "O", "O", "O", "In", "Lu", "Lu", "In", "La", "Bi", "La", "Bi"], "cell": [[5.692, 0.0, 0.0], [0.0, 5.692, 0.0], [0.046195, 0.009431, 8.562177]], "positions": [[1.103726, 1.765409, 7.964326], [3.899885, 1.040237, 0.452298], [1.83831, 4.661195, 8.109879], [4.634469, 3.936023, 0.597851], [0.62237, 0.215631, 2.141377], [2.13584, 3.049453, 2.131713], [1.134609, 1.765506, 4.924817], [3.875497, 1.068547, 3.872347], [1.862698, 4.632884, 4.689831], [4.603586, 3.935925, 3.63736], [5.115825, -0.206199, 6.420801], [3.602355, 2.651978, 6.430465], [0.0, -0.0, 0.0], [2.846, 2.846, 0.0], [0.023097, 0.004716, 4.281089], [2.869097, 2.850716, 4.281089], [2.918931, -0.239981, 2.15903], [-0.069015, 2.649317, 2.117553], [2.819264, 0.249412, 6.403147], [0.11521, 3.052115, 6.444624]]}}], "superlattice": {"thicknesses_A": {"La₀.₅Bi₀.₅In₀.₅Lu₀.₅O₃": 23.5, "Sr₀.₅Pb₀.₅Sn₀.₇₅Ti₀.₂₅O₃": 26.2}, "atoms_held": [1, 3, 6, 8, 11, 14, 17, 20, 23, 26, 29, 31, 34, 36, 39, 42, 45, 48, 51, 53, 56, 59, 63, 66, 70, 73, 76, 79, 82, 85, 89, 92, 95, 98, 102, 105, 108, 111, 115, 118], "structure_before_relaxing_A": {"symbols": ["O", "O", "O", "O", "O", "O", "O", "O", "O", "O", "O", "O", "O", "O", "O", "O", "O", "O", "O", "O", "O", "O", "O", "O", "O", "O", "O", "O", "O", "O", "O", "O", "O", "In", "In", "In", "Lu", "Lu", "Lu", "Lu", "Lu", "In", "In", "In", "La", "La", "La", "Bi", "Bi", "Bi", "La", "La", "Bi", "Bi", "Bi", "O", "O", "O", "O", "O", "O", "O", "O", "O", "O", "O", "O", "O", "O", "O", "O", "O", "O", "O", "O", "O", "O", "O", "O", "O", "O", "O", "O", "O", "O", "O", "O", "O", "O", "O", "O", "O", "O", "O", "Sn", "Sn", "Sn", "Sn", "Sn", "Sn", "Sn", "Sn", "Sn", "Sn", "Ti", "Ti", "Ti", "Sr", "Sr", "Sr", "Pb", "Pb", "Pb", "Sr", "Sr", "Sr", "Sr", "Pb", "Pb", "Pb"], "cell": [[5.692, 0.0, 0.0], [0.0, 5.692, 0.0], [0.180304, -0.076927, 49.707476]], "positions": [[1.237835, 1.67905, 49.109625], [1.103726, 1.765409, 7.964326], [1.149921, 1.77484, 16.526503], [3.94608, 1.049668, 9.014475], [3.992275, 1.059099, 17.576652], [1.972419, 4.574837, 49.255178], [1.83831, 4.661195, 8.109879], [1.884505, 4.670626, 16.672056], [4.680664, 3.945454, 9.160028], [4.726859, 3.954885, 17.722205], [0.62237, 0.215631, 2.141377], [0.668565, 0.225062, 10.703554], [0.71476, 0.234493, 19.265731], [2.13584, 3.049453, 2.131713], [2.182035, 3.058884, 10.69389], [2.22823, 3.068315, 19.256067], [1.134609, 1.765506, 4.924817], [1.180804, 1.774937, 13.486994], [1.226999, 1.784368, 22.049171], [3.875497, 1.068547, 3.872347], [3.921692, 1.077978, 12.434524], [3.967887, 1.087409, 20.996701], [1.862698, 4.632884, 4.689831], [1.908893, 4.642315, 13.252008], [1.955088, 4.651746, 21.814185], [4.603586, 3.935925, 3.63736], [4.649781, 3.945356, 12.199537], [4.695976, 3.954787, 20.761714], [5.115825, 5.485801, 6.420801], [5.16202, 5.495232, 14.982978], [3.602355, 2.651978, 6.430465], [3.64855, 2.661409, 14.992642], [3.694745, 2.67084, 23.554819], [0.0, -0.0, -0.0], [0.046195, 0.009431, 8.562177], [0.09239, 0.018862, 17.124354], [2.892195, 2.855431, 8.562177], [2.93839, 2.864862, 17.124354], [0.023097, 0.004716, 4.281089], [0.069292, 0.014147, 12.843266], [0.115487, 0.023578, 21.405443], [2.869097, 2.850716, 4.281089], [2.915292, 2.860147, 12.843266], [2.961487, 2.869578, 21.405443], [2.918931, 5.452019, 2.15903], [2.965126, 5.46145, 10.721207], [3.011321, 5.470881, 19.283384], [5.622985, 2.649317, 2.117553], [5.66918, 2.658748, 10.67973], [5.715375, 2.668179, 19.241907], [2.819264, 0.249412, 6.403147], [2.865459, 0.258843, 14.965324], [0.11521, 3.052115, 6.444624], [0.161405, 3.061546, 15.006801], [0.2076, 3.070977, 23.568978], [1.356059, 1.639914, 25.266223], [1.372449, 1.608264, 33.315912], [1.388839, 1.576614, 41.365601], [4.16199, 1.205412, 25.758337], [4.17838, 1.173762, 33.808026], [4.19477, 1.142112, 41.857715], [4.030856, 1.187389, 0.199928], [1.792279, 4.522634, 25.358482], [1.808669, 4.490984, 33.408171], [1.825059, 4.459334, 41.45786], [4.598209, 4.088132, 25.850595], [4.614599, 4.056482, 33.900284], [4.630989, 4.024832, 41.949973], [4.467075, 4.070109, 0.292186], [0.469488, 0.076311, 27.57598], [0.485878, 0.044661, 35.625669], [0.502268, 0.013011, 43.675358], [2.695805, 2.851334, 27.626135], [2.712195, 2.819684, 35.675824], [2.728585, 2.788034, 43.725513], [1.559473, 1.492352, 29.82739], [1.575863, 1.460702, 37.877079], [1.592253, 1.429052, 45.926768], [4.302349, 1.386041, 29.392571], [4.318739, 1.354391, 37.44226], [4.335129, 1.322741, 45.491949], [1.668309, 4.310356, 29.773937], [1.684699, 4.278706, 37.823626], [1.701089, 4.247056, 45.873315], [4.411185, 4.204044, 29.339118], [4.427575, 4.172394, 37.388807], [4.443965, 4.140744, 45.438496], [5.48478, 5.651735, 23.540839], [5.50117, 5.620085, 31.590528], [5.51756, 5.588435, 39.640217], [5.53395, 5.556785, 47.689906], [3.274853, 2.845062, 31.540372], [3.291243, 2.813412, 39.590061], [3.307633, 2.781762, 47.63975], [0.131134, 0.018023, 25.558409], [0.147524, -0.013627, 33.608098], [0.163914, -0.045277, 41.657787], [2.977134, 2.864023, 25.558409], [2.993524, 2.832373, 33.608098], [3.009914, 2.800723, 41.657787], [2.846, 2.846, -0.0], [0.139329, 0.002198, 29.583254], [0.155719, -0.029452, 37.632943], [0.172109, -0.061102, 45.682632], [2.985329, 2.848198, 29.583254], [3.001719, 2.816548, 37.632943], [3.018109, 2.784898, 45.682632], [2.998238, 5.617557, 27.617456], [3.014628, 5.585907, 35.667145], [3.031018, 5.554257, 43.716834], [0.107463, 2.802141, 27.630569], [5.815853, 2.770491, 35.680258], [5.832243, 2.738841, 43.729947], [2.95603, 0.110489, 23.499363], [2.97242, 0.078839, 31.549052], [2.98881, 0.047189, 39.598741], [3.0052, 0.015539, 47.64843], [0.171195, 2.894255, 31.535938], [0.187585, 2.862605, 39.585627], [0.203975, 2.830955, 47.635316]]}, "structure_after_relaxing_A": {"symbols": ["O", "O", "O", "O", "O", "O", "O", "O", "O", "O", "O", "O", "O", "O", "O", "O", "O", "O", "O", "O", "O", "O", "O", "O", "O", "O", "O", "O", "O", "O", "O", "O", "O", "In", "In", "In", "Lu", "Lu", "Lu", "Lu", "Lu", "In", "In", "In", "La", "La", "La", "Bi", "Bi", "Bi", "La", "La", "Bi", "Bi", "Bi", "O", "O", "O", "O", "O", "O", "O", "O", "O", "O", "O", "O", "O", "O", "O", "O", "O", "O", "O", "O", "O", "O", "O", "O", "O", "O", "O", "O", "O", "O", "O", "O", "O", "O", "O", "O", "O", "O", "O", "Sn", "Sn", "Sn", "Sn", "Sn", "Sn", "Sn", "Sn", "Sn", "Sn", "Ti", "Ti", "Ti", "Sr", "Sr", "Sr", "Pb", "Pb", "Pb", "Sr", "Sr", "Sr", "Sr", "Pb", "Pb", "Pb"], "cell": [[5.692, 0.0, 0.0], [0.0, 5.692, 0.0], [0.180304, -0.076927, 49.707476]], "positions": [[1.238198, 1.788938, 49.566287], [1.103726, 1.765409, 7.964326], [1.145393, 1.769548, 16.527144], [3.94608, 1.049668, 9.014475], [3.971847, 1.043287, 17.564453], [2.075013, 4.586112, 49.528164], [1.83831, 4.661195, 8.109879], [1.880011, 4.669967, 16.674534], [4.680664, 3.945454, 9.160028], [4.723837, 3.945126, 17.74234], [0.555052, 0.2456, 2.173114], [0.668565, 0.225062, 10.703554], [0.682992, 0.218709, 19.268699], [2.216231, 3.015557, 2.104371], [2.182035, 3.058884, 10.69389], [2.203065, 3.078633, 19.242918], [1.147945, 1.758028, 4.91714], [1.180804, 1.774937, 13.486994], [1.123181, 1.804832, 21.926404], [3.876198, 1.065813, 3.88437], [3.921692, 1.077978, 12.434524], [3.861536, 1.030894, 21.035545], [1.86319, 4.632739, 4.655645], [1.908893, 4.642315, 13.252008], [1.703267, 4.470484, 21.947302], [4.576024, 3.960307, 3.610708], [4.649781, 3.945356, 12.199537], [4.608936, 3.957647, 20.792315], [5.110887, 5.489504, 6.435589], [5.16202, 5.495232, 14.982978], [3.606526, 2.646956, 6.434883], [3.64855, 2.661409, 14.992642], [3.57628, 2.787052, 23.564416], [0.055929, -0.037823, 0.063807], [0.046195, 0.009431, 8.562177], [0.08282, 0.01539, 17.123008], [2.892195, 2.855431, 8.562177], [2.934112, 2.862321, 17.120757], [-0.001515, -0.019397, 4.306577], [0.069292, 0.014147, 12.843266], [0.065571, 0.043556, 21.394006], [2.897002, 2.855356, 4.280367], [2.915292, 2.860147, 12.843266], [2.910841, 2.846021, 21.424058], [2.919838, 5.456126, 2.177215], [2.965126, 5.46145, 10.721207], [2.992047, 5.467427, 19.25603], [5.664074, 2.576652, 2.019076], [5.66918, 2.658748, 10.67973], [5.711559, 2.681936, 19.287955], [2.810884, 0.246976, 6.392791], [2.865459, 0.258843, 14.965324], [0.121112, 3.033093, 6.432754], [0.161405, 3.061546, 15.006801], [0.274855, 3.155882, 23.473973], [1.373781, 1.65286, 25.135716], [1.372449, 1.608264, 33.315912], [1.391081, 1.578808, 41.377897], [4.198947, 1.263731, 25.922808], [4.17838, 1.173762, 33.808026], [4.204642, 1.157744, 41.867587], [3.963121, 1.235222, 0.488376], [1.72351, 4.45946, 25.222699], [1.808669, 4.490984, 33.408171], [1.82553, 4.464959, 41.453616], [4.546853, 4.162621, 25.99289], [4.614599, 4.056482, 33.900284], [4.624931, 4.034631, 41.947155], [4.506453, 3.988514, 0.53087], [0.548878, 0.058996, 27.559536], [0.485878, 0.044661, 35.625669], [0.501477, 0.030389, 43.678551], [2.681379, 2.880175, 27.638166], [2.712195, 2.819684, 35.675824], [2.733416, 2.812743, 43.726038], [1.592557, 1.487993, 29.835675], [1.575863, 1.460702, 37.877079], [1.604746, 1.441542, 45.89132], [4.329606, 1.392123, 29.38041], [4.318739, 1.354391, 37.44226], [4.35539, 1.36099, 45.440208], [1.69996, 4.32381, 29.795982], [1.684699, 4.278706, 37.823626], [1.721728, 4.26588, 45.879293], [4.450274, 4.199507, 29.336265], [4.427575, 4.172394, 37.388807], [4.41694, 4.176554, 45.483054], [5.333685, 5.523046, 23.57751], [5.509792, 5.607953, 31.585419], [5.51756, 5.588435, 39.640217], [5.539064, 5.835103, 47.681122], [3.301917, 2.845677, 31.546082], [3.291243, 2.813412, 39.590061], [3.324514, 2.685251, 47.682008], [0.102372, 0.054266, 25.552261], [0.147524, -0.013627, 33.608098], [0.163501, -0.047003, 41.659062], [3.015806, 2.882781, 25.564446], [2.993524, 2.832373, 33.608098], [3.009326, 2.808709, 41.654803], [2.812373, 2.872394, 0.036117], [0.161457, 0.011196, 29.57104], [0.155719, -0.029452, 37.632943], [0.174368, -0.07714, 45.689528], [2.958427, 2.847488, 29.574891], [3.001719, 2.816548, 37.632943], [3.010807, 2.795468, 45.666521], [3.023084, 5.612687, 27.667164], [3.014628, 5.585907, 35.667145], [3.028531, 5.560372, 43.713968], [0.042408, 2.830879, 27.648197], [5.815853, 2.770491, 35.680258], [5.822559, 2.703023, 43.727485], [2.901353, 0.238665, 23.492359], [2.981527, 0.084627, 31.562553], [2.98881, 0.047189, 39.598741], [3.035231, 0.017822, 47.589352], [0.134237, 2.917712, 31.540086], [0.187585, 2.862605, 39.585627], [0.165069, 2.650089, 47.627775]]}}, "run_times": ["r²SCAN relaxation of a strained layer in the DFT code, 4 runs (20 atoms): 64 to 129 s each on 16 vCPUs (AMD EPYC, Intel Xeon).", "r²SCAN bands and permittivity of a strained layer in the DFT code, 2 runs (20 atoms): 100 to 123 s each on 16 vCPUs (AMD EPYC).", "r²SCAN, HSE06, dielectric-dependent hybrid and spin–orbit levels of a strained layer in the DFT code, 2 runs (20 atoms): 133 to 225 s each on 16 vCPUs (AMD EPYC).", "r²SCAN relaxation of the superlattice (120 atoms): 285 s on 16 vCPUs (AMD EPYC)."]}